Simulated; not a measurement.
{"fragment": "CHCHCHCH", "formula": "C4H4", "face": "θ-CuAl₂(001)", "about": "Part of a network of reactions for the thermal atomic layer deposition of CuAl2 on itself. The slab was cut from the crystal at rev-vdW-DF2's lattice (a = 6.044, c = 4.870 Å), and is 7.1 Å thick, with its lowest 55% of atoms held and Al outermost. In rev-vdW-DF2 it had the lowest surface energy of 29 endings of 9 low-index faces that aren't polar, each in its smallest cell, at chemical potentials midway between those of the film's equilibria with its two neighbouring solids. In rev-vdW-DF2's tests of this slab with Cl, CO and an adatom, a finer k-mesh than the energies' moved an energy of adsorption by up to 0.07 eV (5.8%), a wider cell (where the site was the same) by 0.02 eV (1.8%), and more held layers by 0.10 eV (8.0%), where the percentages are of those energies' mean size. The film is taken to be this form of the crystal, though it may grow in another, or be amorphous.", "method": "Plane-wave PAW DFT. rev-vdW-DF2 made the structures and vibrations, from starts that learned potentials proposed, and r²SCAN+rVV10, optB88-vdW and RPBE are single points on those structures. optB88-vdW is close kin to rev-vdW-DF2, so their agreement shows little, and RPBE has no dispersion, so it binds large fragments too weakly. A star marks what is adsorbed. Each fragment is alone in its cell on a clean face, where a film that grows is crowded and rough. Energies are electronic, with no zero-point energy unless they say so. The slab is Al64Cu24, with its lowest 48 atoms held, in a cell of 1.46 nm² by 25 Å, with a dipole correction. Its k-mesh is 3×3 for structures and 3×3 for energies, which are extrapolated from a Gaussian smearing of 0.2 eV. Each energy had a search for lower electronic states. rev-vdW-DF2's also tested for a magnet, and the other methods have spin only where it found one. Free molecules and solids were relaxed in rev-vdW-DF2 too, in cells and meshes of their own, and each method has one cutoff for them and the slab. Atoms count as bonded within 1.22 times the sum of their covalent radii plus 0.1 Å, and hollows of different stacking aren't told apart. Wavenumbers are with the slab held still, so by the reduced mass the stretch of a bond to one of its atoms is too low, by up to about half where that atom is much the lighter.", "search": "The learned potential PET-MAD relaxed 112 starts, which were made by docking it at random sites. It then tried 64 changes to the lowest. Another learned potential relaxed 144 more starts. DFT relaxed 5 of the proposed structures.", "known_errors": ["Against 9 binding energies of H, O and small molecules on Ru, Rh and Ir, derived from measurements, the mean absolute error was 0.33 eV (29% of the mean size) in rev-vdW-DF2, 0.49 (43%) in r²SCAN+rVV10, 0.33 (29%) in optB88-vdW and 0.29 (25%) in RPBE. In rev-vdW-DF2, all of them were too strong. RPBE's error is mostly that of NH₃ and two alkanes, which it binds too weakly or not at all. In rev-vdW-DF2, 7 differences between them of over 0.2 eV (0.61 on average) were 25% off, and 100% had the right sign. So rev-vdW-DF2 missed our pass mark (0.2 eV and 25%, with differences under 50% off and 85% right in sign). Trends between faces are barely tested. No measured case had a halogen, a precursor or a large ligand, or was on Mo or a compound.", "A random 75 early fragments were searched again, about three times as hard and from another seed. In rev-vdW-DF2 that found a state over 0.1 eV lower (3% of a mean formation energy) in 6 of them, by at most 0.8 eV. The larger ones among them had had about 50 to 65 starts on PET-MAD, where later ones have 112."], "first_starts_that_became_something_else_on_PET-MAD": {"cyclo[CHCHCHCH]*": 3, "cyclo[CH(CH)CHCH]*": 1}, "formation_energy_eV": {"reaction": "4 CH4(g) → CHCHCHCH* + 6 H2(g)", "rev-vdW-DF2": 4.27, "r²SCAN+rVV10": 4.82, "optB88-vdW": 4.11, "RPBE": 5.34, "range": "1.23 eV, 27% of their mean size (0.71 eV without RPBE)", "signs": "agree"}, "in_rev-vdW-DF2": {"bonded": "C to 2 Al (×2); C to 1 Al", "bonds_to_the_slab_Å": {"C1–Al(s)": [1.96, 2.06], "C3–Al(s)": [2.14], "C7–Al(s)": [2.06, 2.22]}, "own_bonds_Å": {"C1–H2": 1.11, "C1–C3": 1.53, "C3–H4": 1.1, "C3–C5": 1.44, "C5–H6": 1.1, "C5–C7": 1.42, "C7–H8": 1.1}, "bader_charge_e": -2.82, "bader_charges_e": {"C1": -1.32, "H2": 0.01, "C3": -0.44, "H4": 0.0, "C5": -0.05, "H6": 0.01, "C7": -1.04, "H8": 0.01}, "work_function_eV": {"clean": 4.06, "with_it": 3.96}, "largest_move_of_a_slab_atom_Å": 0.72, "wavenumbers_cm-1": "180 197 259 314 375 405 481 507 662 696 757 797 860 943 1046 1076 1195 1283 1337 1392 2887 2931 2945 2971", "poses_and_their_eV_above_it_on_the_structures_mesh": [["C to 2 Al (×2); C to 1 Al", 0.0], ["C to 2 Al (×2)", 0.01], ["C to 2 Al; C to 1 Al (×2)", 0.08], ["C to 2 Al (×2); C to 1 Al", 0.18], ["C to 2 Al and 1 Cu; C to 1 Al; C to 2 Al", 0.4]], "structure_Å": "C1 0.00 0.00 1.42; H2 0.60 0.47 2.23; C3 -1.05 -0.96 1.98; H4 -0.61 -1.72 2.64; C5 -2.40 -0.68 2.41; H6 -2.70 -1.36 3.21; C7 -3.46 0.15 1.94; H8 -4.29 0.14 2.67; Al(s) 1.30 -0.83 0.06; Al(s) -0.71 1.27 0.09; Al(s) -1.52 -2.03 0.18; Al(s) -4.34 -1.02 0.28; Al(s) -3.50 1.62 0.51"}, "run_times": ["a search for a fragment's poses with the learned potential PET-MAD (96 atoms): 559 s on 16 vCPUs (Intel Xeon).", "relaxations with a learned potential, and not DFT (96 atoms): 18 s on one shared H100.", "rev-vdW-DF2 relaxation of a slab, 6 runs (88 to 96 atoms): 45 to 290 s each on 16 vCPUs (AMD EPYC, Intel Xeon).", "rev-vdW-DF2 single point on a slab, with a search for lower electronic states, 4 runs (88 to 96 atoms): 29 to 243 s each on 16 vCPUs (AMD EPYC).", "r²SCAN+rVV10 single point on a slab, with a search for lower electronic states, 2 runs (88 to 96 atoms): 112 to 144 s each on 16 vCPUs (AMD EPYC).", "optB88-vdW single point on a slab, with a search for lower electronic states, 2 runs (88 to 96 atoms): 32 to 85 s each on 16 vCPUs (AMD EPYC).", "RPBE single point on a slab, with a search for lower electronic states, 2 runs (88 to 96 atoms): 34 to 69 s each on 16 vCPUs (AMD EPYC).", "rev-vdW-DF2 force constants of an adsorbate by finite differences in the DFT code, 2 runs (96 atoms): 556 to 4,187 s each on 16 vCPUs (AMD EPYC, Intel Xeon)."]}